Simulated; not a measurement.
{"material": "ScSb on Ge(111)", "family": "metallic compounds on silicon and germanium", "design": {"semiconductor": "Ge", "face": "(111)", "contact": "ScSb"}, "name": "ScSb on Ge(111)", "semiconductor": "Ge", "semiconductor_face": "(111)", "contact": "ScSb", "contact_structure": "relaxed from COD 1527139", "contact_space_group": "Fm-3m", "spin": "none, so any magnetic order is left out", "terminating_element": null, "segregated_element": null, "method": "Periodic cells of alternating semiconductor and contact, each with two interfaces and its own orientation of the contact, which takes the strain. The learned potential PET-MAD chose each cell's endings and arrangement. Our DFT code then relaxed all but the semiconductor's middle in r²SCAN (PAW, 480 eV). A barrier joins r²SCAN's Fermi level to the bulk's HSE06 band edges through the electrostatic potential in that middle, with spin–orbit coupling in the valence edge. It and the interface energy are means of the cell's two interfaces. The interface energy is against the bulk semiconductor and the strained contact, whose strain energy is the learned potential's, at the chemical potentials given, which are in the middle of any range that is left free, and against the pure element for any added atoms. That with no reservoir has each cell at the potentials that favour it least, of those that the two crystals allow. A relaxation has settled once its forces are under 0.12 eV/Å and the next step promises under 0.03 eV, or once they are under 0.35 eV/Å and two steps have gained under 0.03 eV.", "check_against_measurements": {"summary": "This method failed its comparison with measurements on such contacts. Against published barriers of 12 compound contacts on Si and Ge, half of them sputtered nitrides and most with one reading, it was 0.30 eV off (root mean square). The difference between two contacts was 0.36 eV off, which is worse than the 0.26 eV of predicting none, and had the right sign in only 7 of 18 pairs that differ by 0.2 eV or more. Three of the nitrides, including the worst miss, had an amorphous layer at the interface, which the calculation lacks, but it fails without them too. SiGe and interface energies are unchecked. So these values are this method's, and aren't known to be a real contact's.", "properties": {}}, "known_limit": "In the comparison with measurements, six of the seven contacts on Ge whose electron barriers were calculated under 0.35 eV measure 0.49 to 0.60 eV. So a low calculated electron barrier on Ge, or a high one for holes, is probably not a real contact's.", "notes": ["every interface is clean and at 0 K; the search lets the outer 3 to 4 Å of each crystal mix, which for a reactive metal can take up most or all of the contact, as that may be only 11 Å thick", "the search is short and can miss the lowest arrangement, and the barriers have no image lowering or band bending", "the k-mesh is shifted to leave out the zone's centre, so states at a band's very edge aren't sampled; a negative barrier means that the Fermi level lies in the band, and its size is rough", "VASP supplied the band edges' small steps from the k-mesh to the true extrema, and the spin–orbit shift"], "caution": "Some of these results are doubtful; see the notes after them.", "electron_barrier_eV": -0.06, "hole_barrier_eV": 0.71, "hse06_band_gap_eV": 0.65, "interface_energy_J_per_m2": 0.24, "interface_energy_with_no_reservoir_J_per_m2": 1.12, "values_are": "means over the cells", "cells_without_a_result": 0, "barrier_standard_error_eV": 0.16, "barrier_standard_error_is": "from the difference between a cell's two interfaces", "chemical_potentials_against_the_elements_eV": {"Ge": 0.0, "Sc": -1.14, "Sb": -1.14}, "cells": [{"contact_face": "(111)", "contact_strains_percent": [-3.5, -3.5], "area_angstrom2": 41.8, "formula": "Ge48Sb12Sc15", "electron_barrier_eV": -0.04, "hole_barrier_eV": 0.7, "interface_energy_J_per_m2": 0.1, "k_mesh": [4, 4, 1], "largest_force_eV_per_angstrom": 0.04, "relaxation_settled": true, "thickest_mixed_layer_angstrom": 0.0, "contact_atoms": 27, "contact_atoms_over_3.6_angstrom_from_the_semiconductors": 21, "structure_from_the_learned_potential": {"lattice_angstrom": [[0.0, 6.951, 0.0], [-6.02, -3.476, 0.0], [1.981, 1.158, 41.781]], "species": ["Sb", "Sb", "Sb", "Sc", "Sc", "Sc", "Ge", "Ge", "Ge", "Ge", "Ge", "Ge", "Ge", "Ge", "Ge", "Ge", "Ge", "Ge", "Ge", "Ge", "Ge", "Ge", "Ge", "Ge", "Ge", "Ge", "Ge", "Ge", "Ge", "Ge", "Ge", "Ge", "Ge", "Ge", "Ge", "Ge", "Ge", "Ge", "Ge", "Ge", "Ge", "Ge", "Ge", "Ge", "Ge", "Ge", "Ge", "Ge", "Ge", "Ge", "Ge", "Ge", "Ge", "Ge", "Sc", "Sc", "Sc", "Sb", "Sb", "Sb", "Sc", "Sc", "Sc", "Sb", "Sb", "Sb", "Sc", "Sc", "Sc", "Sb", "Sb", "Sb", "Sc", "Sc", "Sc"], "cartesian_positions_angstrom": [[-1.995, 1.158, -15.599], [-4.001, 4.633, -15.599], [-6.008, 1.158, -15.599], [-6.007, 3.473, -13.887], [-1.994, 3.473, -13.887], [-4.0, -0.002, -13.887], [-6.007, -1.159, -12.097], [-1.994, 5.792, -12.097], [-4.001, 2.316, -12.097], [-4.001, 0.001, -11.06], [-6.007, 3.477, -11.06], [-1.994, 3.477, -11.06], [-4.007, -0.002, -8.61], [-6.013, 3.474, -8.61], [-2.0, 3.474, -8.609], [-6.014, 1.156, -7.794], [-4.007, 4.632, -7.794], [-2.0, 1.156, -7.794], [-2.007, 1.158, -5.325], [-4.013, -2.317, -5.325], [0.0, 4.634, -5.325], [0.0, 2.317, -4.506], [-2.007, 5.793, -4.506], [-4.013, 2.317, -4.506], [0.0, 2.317, -2.048], [-2.007, -1.158, -2.048], [-4.013, 2.317, -2.048], [-4.013, 0.0, -1.229], [0.0, 6.951, -1.229], [-2.007, 3.476, -1.229], [-4.013, 0.0, 1.229], [0.0, 0.0, 1.229], [-2.007, 3.476, 1.229], [-2.007, 1.158, 2.048], [-4.013, 4.634, 2.048], [0.0, 4.634, 2.048], [-2.007, 1.158, 4.506], [-4.013, -2.317, 4.506], [0.0, 4.634, 4.506], [0.0, 2.317, 5.325], [-2.007, 5.793, 5.325], [-4.013, 2.317, 5.325], [-2.012, 5.793, 7.793], [-4.019, 2.317, 7.793], [-6.025, -1.158, 7.793], [-6.026, 3.476, 8.609], [-2.013, 3.476, 8.609], [-4.02, 0.0, 8.609], [-2.02, 3.48, 11.062], [-0.013, 0.005, 11.062], [-4.027, 0.005, 11.062], [-4.028, -2.314, 12.091], [-2.021, 1.161, 12.091], [-6.034, 1.161, 12.09], [-2.02, 3.475, 13.888], [-6.033, 3.475, 13.888], [-4.026, -0.0, 13.888], [-2.02, 5.794, 15.598], [-6.033, -1.157, 15.598], [-4.027, 2.318, 15.598], [-4.024, 4.634, 17.379], [-6.031, 1.158, 17.379], [-2.018, 1.158, 17.379], [-2.019, 3.476, 19.126], [-4.026, 0.0, 19.126], [-6.033, -3.475, 19.126], [-6.031, -1.16, 20.889], [-2.018, 5.791, 20.889], [-4.024, 2.315, 20.889], [-4.026, -2.318, 22.654], [-6.033, 1.158, 22.654], [-2.02, 1.158, 22.654], [-2.018, 3.473, 24.4], [-4.024, -0.003, 24.4], [-6.031, 3.473, 24.4]]}, "structure_relaxed_in_r2scan": {"lattice_angstrom": [[0.0, 6.951, 0.0], [-6.02, -3.476, 0.0], [2.003, 1.148, 41.683]], "species": ["Sb", "Sb", "Sb", "Sc", "Sc", "Sc", "Ge", "Ge", "Ge", "Ge", "Ge", "Ge", "Ge", "Ge", "Ge", "Ge", "Ge", "Ge", "Ge", "Ge", "Ge", "Ge", "Ge", "Ge", "Ge", "Ge", "Ge", "Ge", "Ge", "Ge", "Ge", "Ge", "Ge", "Ge", "Ge", "Ge", "Ge", "Ge", "Ge", "Ge", "Ge", "Ge", "Ge", "Ge", "Ge", "Ge", "Ge", "Ge", "Ge", "Ge", "Ge", "Ge", "Ge", "Ge", "Sc", "Sc", "Sc", "Sb", "Sb", "Sb", "Sc", "Sc", "Sc", "Sb", "Sb", "Sb", "Sc", "Sc", "Sc", "Sb", "Sb", "Sb", "Sc", "Sc", "Sc"], "cartesian_positions_angstrom": [[-2.0, 1.159, -15.569], [-4.006, 4.635, -15.569], [-6.013, 1.159, -15.569], [-6.002, 3.47, -13.9], [-1.989, 3.47, -13.9], [-3.996, -0.006, -13.9], [-6.015, -1.156, -12.053], [-2.002, 5.795, -12.053], [-4.008, 2.319, -12.053], [-4.001, -0.002, -11.039], [-6.007, 3.474, -11.039], [-1.994, 3.474, -11.039], [-4.015, 0.003, -8.594], [-6.022, 3.479, -8.594], [-2.008, 3.479, -8.594], [-6.012, 1.156, -7.788], [-4.006, 4.632, -7.788], [-1.999, 1.156, -7.788], [-2.007, 1.158, -5.325], [-4.013, -2.317, -5.325], [0.0, 4.634, -5.325], [0.0, 2.317, -4.506], [-2.007, 5.793, -4.506], [-4.013, 2.317, -4.506], [0.0, 2.317, -2.048], [-2.007, -1.158, -2.048], [-4.013, 2.317, -2.048], [-4.013, 0.0, -1.229], [0.0, 6.951, -1.229], [-2.007, 3.476, -1.229], [-4.013, 0.0, 1.229], [0.0, 0.0, 1.229], [-2.007, 3.476, 1.229], [-2.007, 1.158, 2.048], [-4.013, 4.634, 2.048], [0.0, 4.634, 2.048], [-2.007, 1.158, 4.506], [-4.013, -2.317, 4.506], [0.0, 4.634, 4.506], [0.0, 2.317, 5.325], [-2.007, 5.793, 5.325], [-4.013, 2.317, 5.325], [-2.015, 5.795, 7.791], [-4.022, 2.32, 7.791], [-6.028, -1.156, 7.791], [-6.019, 3.473, 8.602], [-2.006, 3.473, 8.602], [-4.013, -0.003, 8.602], [-2.023, 3.48, 11.05], [-0.017, 0.004, 11.05], [-4.03, 0.004, 11.05], [-4.023, -2.317, 12.066], [-2.016, 1.158, 12.066], [-6.03, 1.158, 12.066], [-2.03, 3.483, 13.918], [-6.044, 3.483, 13.918], [-4.037, 0.008, 13.918], [-2.021, 5.795, 15.594], [-6.034, -1.156, 15.594], [-4.028, 2.319, 15.594], [-4.029, 4.637, 17.37], [-6.036, 1.161, 17.37], [-2.023, 1.161, 17.37], [-2.018, 3.476, 19.106], [-4.025, -0.0, 19.106], [-6.032, -3.476, 19.106], [-6.027, -1.162, 20.861], [-2.014, 5.79, 20.861], [-4.021, 2.314, 20.861], [-4.016, -2.323, 22.614], [-6.023, 1.153, 22.614], [-2.009, 1.153, 22.614], [-2.004, 3.466, 24.347], [-4.01, -0.009, 24.347], [-6.017, 3.466, 24.347]]}}, {"contact_face": "(111)", "contact_strains_percent": [-3.5, -3.5], "area_angstrom2": 41.8, "formula": "Ge45Sb12Sc17", "electron_barrier_eV": -0.08, "hole_barrier_eV": 0.73, "interface_energy_J_per_m2": 0.39, "rough_electron_barriers_at_the_semiconductors_upper_and_lower_faces_from_the_field_in_its_middle_eV": [0.24, -0.4], "depth_of_the_deepest_atom_whose_bonding_differs_from_the_bulks_angstrom": 4.1, "k_mesh": [4, 4, 1], "largest_force_eV_per_angstrom": 0.05, "relaxation_settled": true, "thickest_mixed_layer_angstrom": 0.9, "contact_atoms": 29, "contact_atoms_over_3.6_angstrom_from_the_semiconductors": 21, "structure_from_the_learned_potential": {"lattice_angstrom": [[0.0, 6.951, 0.0], [-6.02, -3.476, 0.0], [1.973, -1.172, 40.838]], "species": ["Sb", "Sb", "Sb", "Sc", "Sc", "Sc", "Ge", "Ge", "Ge", "Sc", "Sc", "Ge", "Ge", "Ge", "Ge", "Ge", "Ge", "Ge", "Ge", "Ge", "Ge", "Ge", "Ge", "Ge", "Ge", "Ge", "Ge", "Ge", "Ge", "Ge", "Ge", "Ge", "Ge", "Ge", "Ge", "Ge", "Ge", "Ge", "Ge", "Ge", "Ge", "Ge", "Ge", "Ge", "Ge", "Ge", "Ge", "Ge", "Ge", "Ge", "Ge", "Ge", "Ge", "Sc", "Sc", "Sc", "Sb", "Sb", "Sb", "Sc", "Sc", "Sc", "Sb", "Sb", "Sb", "Sc", "Sc", "Sc", "Sb", "Sb", "Sb", "Sc", "Sc", "Sc"], "cartesian_positions_angstrom": [[-1.994, 1.161, -14.746], [-6.007, 1.163, -14.746], [-4.001, 4.638, -14.657], [-0.056, 2.359, -12.96], [-3.997, 2.24, -12.958], [-1.921, 5.834, -12.956], [-2.235, 3.616, -11.387], [-4.0, -0.285, -11.391], [-5.76, 3.62, -11.388], [-6.004, 1.158, -10.446], [-1.996, 1.156, -10.445], [-4.001, -0.102, -8.789], [-5.919, 3.526, -8.791], [-2.078, 3.524, -8.792], [-3.999, 4.634, -7.782], [-6.008, 1.158, -7.774], [-1.994, 1.16, -7.773], [-2.007, 1.158, -5.325], [-4.013, -2.317, -5.325], [0.0, 4.634, -5.325], [0.0, 2.317, -4.506], [-2.007, 5.793, -4.506], [-4.013, 2.317, -4.506], [0.0, 2.317, -2.048], [-2.007, -1.158, -2.048], [-4.013, 2.317, -2.048], [-4.013, 0.0, -1.229], [0.0, 6.951, -1.229], [-2.007, 3.476, -1.229], [-4.013, 0.0, 1.229], [0.0, 0.0, 1.229], [-2.007, 3.476, 1.229], [-2.007, 1.158, 2.048], [-4.013, 4.634, 2.048], [0.0, 4.634, 2.048], [-2.007, 1.158, 4.506], [-4.013, -2.317, 4.506], [0.0, 4.634, 4.506], [0.0, 2.317, 5.325], [-2.007, 5.793, 5.325], [-4.013, 2.317, 5.325], [-6.026, -1.157, 7.794], [-2.013, 5.794, 7.794], [-4.02, 2.319, 7.794], [-6.027, 3.477, 8.616], [-4.02, 0.002, 8.616], [-2.014, 3.477, 8.616], [-2.02, 3.478, 11.103], [-4.027, 0.002, 11.103], [-6.033, -3.474, 11.103], [-2.021, 1.16, 12.086], [-4.028, -2.315, 12.086], [-6.034, 1.16, 12.086], [-0.018, 2.318, 13.836], [-4.031, 2.318, 13.836], [-2.025, -1.158, 13.836], [-0.019, -0.001, 15.537], [-2.025, 3.475, 15.538], [-4.032, -0.001, 15.537], [-4.03, -2.32, 17.322], [-2.023, 1.154, 17.322], [-0.016, 4.631, 17.322], [-2.026, -1.164, 19.064], [-0.02, 2.314, 19.064], [-4.031, 2.314, 19.064], [-0.018, -0.006, 20.83], [-4.031, -0.006, 20.83], [-2.024, 3.47, 20.84], [-4.041, -2.32, 22.593], [-2.027, 1.144, 22.594], [-0.014, 4.631, 22.594], [-2.026, -1.189, 24.359], [-0.039, 2.32, 24.36], [-4.013, 2.321, 24.359]]}, "structure_relaxed_in_r2scan": {"lattice_angstrom": [[0.0, 6.951, 0.0], [-6.02, -3.476, 0.0], [1.95, -1.15, 40.734]], "species": ["Sb", "Sb", "Sb", "Sc", "Sc", "Sc", "Ge", "Ge", "Ge", "Sc", "Sc", "Ge", "Ge", "Ge", "Ge", "Ge", "Ge", "Ge", "Ge", "Ge", "Ge", "Ge", "Ge", "Ge", "Ge", "Ge", "Ge", "Ge", "Ge", "Ge", "Ge", "Ge", "Ge", "Ge", "Ge", "Ge", "Ge", "Ge", "Ge", "Ge", "Ge", "Ge", "Ge", "Ge", "Ge", "Ge", "Ge", "Ge", "Ge", "Ge", "Ge", "Ge", "Ge", "Sc", "Sc", "Sc", "Sb", "Sb", "Sb", "Sc", "Sc", "Sc", "Sb", "Sb", "Sb", "Sc", "Sc", "Sc", "Sb", "Sb", "Sb", "Sc", "Sc", "Sc"], "cartesian_positions_angstrom": [[-1.988, 1.162, -14.686], [-6.006, 1.153, -14.686], [-3.995, 4.632, -14.59], [-0.053, 2.355, -12.93], [-4.006, 2.246, -12.935], [-1.934, 5.833, -12.934], [-2.195, 3.591, -11.356], [-4.015, -0.239, -11.365], [-5.807, 3.607, -11.366], [-6.008, 1.172, -10.446], [-2.007, 1.151, -10.446], [-4.025, -0.09, -8.777], [-5.943, 3.539, -8.778], [-2.09, 3.529, -8.776], [-4.008, 4.636, -7.774], [-6.024, 1.154, -7.773], [-2.001, 1.171, -7.773], [-2.007, 1.158, -5.325], [-4.013, -2.317, -5.325], [0.0, 4.634, -5.325], [0.0, 2.317, -4.506], [-2.007, 5.793, -4.506], [-4.013, 2.317, -4.506], [0.0, 2.317, -2.048], [-2.007, -1.158, -2.048], [-4.013, 2.317, -2.048], [-4.013, 0.0, -1.229], [0.0, 6.951, -1.229], [-2.007, 3.476, -1.229], [-4.013, 0.0, 1.229], [0.0, 0.0, 1.229], [-2.007, 3.476, 1.229], [-2.007, 1.158, 2.048], [-4.013, 4.634, 2.048], [0.0, 4.634, 2.048], [-2.007, 1.158, 4.506], [-4.013, -2.317, 4.506], [0.0, 4.634, 4.506], [0.0, 2.317, 5.325], [-2.007, 5.793, 5.325], [-4.013, 2.317, 5.325], [-6.021, -1.161, 7.789], [-2.008, 5.79, 7.789], [-4.014, 2.315, 7.789], [-6.011, 3.468, 8.601], [-4.005, -0.008, 8.601], [-1.998, 3.468, 8.604], [-2.013, 3.472, 11.101], [-4.021, -0.002, 11.096], [-6.028, -3.479, 11.096], [-2.009, 1.15, 12.099], [-4.017, -2.323, 12.096], [-6.02, 1.153, 12.099], [-0.018, 2.317, 13.884], [-4.031, 2.317, 13.884], [-2.025, -1.16, 13.884], [-0.017, -0.002, 15.567], [-2.023, 3.474, 15.567], [-4.03, -0.002, 15.567], [-4.031, -2.32, 17.367], [-2.022, 1.154, 17.367], [-0.015, 4.631, 17.367], [-2.026, -1.164, 19.083], [-0.021, 2.316, 19.086], [-4.03, 2.316, 19.083], [-0.021, -0.003, 20.846], [-4.035, -0.003, 20.846], [-2.03, 3.474, 20.859], [-4.048, -2.313, 22.59], [-2.035, 1.15, 22.587], [-0.02, 4.64, 22.587], [-2.039, -1.177, 24.334], [-0.054, 2.332, 24.335], [-4.027, 2.33, 24.335]]}}], "notes_on_the_results": {"notes": ["at electron barriers under 0.28 eV the Fermi level is inside r²SCAN's own conduction band, whose electrons may hold the barrier up", "the search could add or remove atoms at the chemical potentials given, as if from a reservoir, and the interface energy includes what that gained; had the two crystals been their only source, with pure elements left over, the same cells would give 1.12 J/m², or less if those elements reacted in turn"]}, "run_times": ["structure search with the learned potential PET-MAD, 3 runs (74 to 173 atoms): 325 to 802 s each on 16 vCPUs (AMD EPYC).", "r²SCAN relaxation in our DFT code, 2 runs (74 to 75 atoms): 38 to 46 s each on 16 vCPUs (AMD EPYC).", "r²SCAN single point in our DFT code (75 atoms): 173 s on 16 vCPUs (AMD EPYC).", "r²SCAN single point in our DFT code (74 atoms): 54 s on 16 vCPUs (AMD EPYC)."]}